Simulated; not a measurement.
{"formula": "Ce2Zn5Sn", "space_group": "Cmcm", "property": "electric field gradients and quadrupole couplings", "method": {"name": "r²SCAN", "program": "dft", "known_error": "In our tests on 74 crystals, none a known magnet or with a U, 83 quadrupole couplings lay typically 10% from the measured ones, but small ones can be far off, and in four salts with nearly degenerate d orbitals Fe's Mössbauer splittings were mostly 1.6 to 3 times too large."}, "notes": ["The gradients are for atoms at rest. Vzz is the tensor's principal value of largest size. A coupling is the size of eQVzz/h, for the isotope's tabulated quadrupole moment Q (Stone, IAEA, INDC(NDS)-0833, 2021). A site's number counts its element's sites in the structure's order.", "Spin–orbit coupling is left out, which can move the gradients at and beside Ce and Sn. In our tests it moved some heavy elements' by next to nothing, and Bi's in Bi₂Se₃ by over half.", "The gradients are those of the magnetic state, whose order, uneven filling of the orbitals or slight distortion can give a site a gradient or an asymmetry that the structure's symmetry forbids. Where it makes a site's atoms differ, the largest is given. An NQR line leaves out the hyperfine field of that order, which would split it.", "The remaining notes are on the crystal's structure and ground state.", "r²SCAN leaves the 4f electron of trivalent Ce at the Fermi level, which can make an insulator a metal. A partly filled 4f shell has several states in r²SCAN, and a calculation can end in one that is up to 0.1 eV per atom above the lowest.", "r²SCAN can give a metal moments that are too large, or that the real one lacks, and can choose the wrong order."], "caution": "Some of these results are doubtful; see the notes after them.", "values": {"sites": {"Ce1": {"Vzz_1e21_V_per_m2": null}, "Ce2": {"Vzz_1e21_V_per_m2": null}, "Zn1": {"Vzz_1e21_V_per_m2": 2.83, "asymmetry": 0.29, "Vzz_axis": "along a", "isotope": "67Zn", "quadrupole_coupling_size_MHz": 8.33, "highest_NQR_line_MHz": 2.46}, "Zn2": {"Vzz_1e21_V_per_m2": -3.33, "asymmetry": 0.95, "Vzz_axis": "at 31° to its shortest bond (to Zn)", "isotope": "67Zn", "quadrupole_coupling_size_MHz": 9.81, "highest_NQR_line_MHz": 2.62}, "Zn3": {"Vzz_1e21_V_per_m2": 2.04, "asymmetry": 0.79, "Vzz_axis": "along b", "isotope": "67Zn", "quadrupole_coupling_size_MHz": 6.01, "highest_NQR_line_MHz": 1.64}, "Sn": {"Vzz_1e21_V_per_m2": -8.25, "asymmetry": 0.2}}}, "structure": {"cell": {"a": 4.488, "b": 16.499, "c": 9.027}, "sites": [["Ce", "4a", 0, 0, 0], ["Ce", "4c", 0, 0.2063, 0.25], ["Zn", "4c", 0, 0.3952, 0.25], ["Zn", "8f", 0, 0.186, 0.6093], ["Zn", "8f", 0, 0.3421, 0.5145], ["Sn", "4c", 0, 0.5565, 0.25]], "relaxed_in": "r²SCAN", "starting_structure": "a measured one from the Crystallography Open Database"}, "ground_state": {"method": "r²SCAN", "program": "dft", "energy_above_hull_meV_per_atom": 0, "magnetic_order": "ferromagnetic"}, "notes_on_the_results": {"notes": ["In 10²¹ V/m², Vzz comes out as −6.65 (asymmetry 0.69) at Ce1 and −6.26 (asymmetry 0.24) at Ce2. That isn't given as a value, since the f shell may be partly filled, and this calculation can't be relied on for which of its orbitals are filled.", "At Sn, a coarser mesh of k-points may change the gradient by up to a quarter, or by 0.04 × 10²¹ V/m² where it is small.", "Where the asymmetry is near 1, Vzz's sign and axis say little."]}, "run_times": {"this_property": ["r²SCAN single point with electric field gradients (16 atoms, 600 k-points, spin-polarised): 10 min on 32 vCPUs (AMD EPYC).", "r²SCAN single point with electric field gradients (16 atoms, 270 k-points, spin-polarised): 11 min on 16 vCPUs (AMD EPYC).", "Together these used 8.3 vCPU-hours."]}}